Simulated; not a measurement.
{"formula": "BS", "space_group": "R-3m", "property": "band gap under pressure", "method": {"name": "r²SCAN+rVV10, from cells of slightly less and more volume with the shape and atoms relaxed, at 0 K", "program": "dft", "known_error": "In our tests of r²SCAN on nine mostly stiff crystals without moments, the gap's dE/d ln V was on average 1.0 eV from the measured one and its dE/dP 7 meV per GPa, though a soft crystal's error per GPa can be many times that."}, "notes": ["Its molecules, chains or layers are only weakly bound to one another, so the modulus, and any slope per GPa, is rough.", "The remaining notes are on the crystal's structure and ground state.", "The gap in r²SCAN+rVV10 is typically 20 to 30% too narrow, by our tests."], "caution": "Some of these results are doubtful; see the notes after them.", "structure": {"cell": {"a": 3.05, "c": 20.446}, "sites": [["B", "6c", 0, 0, 0.0415], ["S", "6c", 0, 0, 0.251]], "relaxed_in": "r²SCAN+rVV10", "starting_structure": "a calculated one from the Open Quantum Materials Database"}, "values": {"gap_slope_with_pressure_meV_per_GPa": null, "gap_slope_with_log_volume_eV": null, "least_direct_gap_slope_with_log_volume_eV": null, "hydrostatic_bulk_modulus_GPa": 32.9}, "measured": ["Measured: bulk modulus 42.2 GPa (rhombohedral r-BS, powder, 300 K, synchrotron X-ray diffraction in diamond anvil cell)."], "ground_state": {"method": "r²SCAN+rVV10", "program": "dft", "energy_above_hull_meV_per_atom": 0, "band_gap_eV": 2.22, "magnetic_order": "none"}, "notes_on_the_results": {"notes": ["With 2% less and more volume (steps of 0.02 in ln V), and the shape and atoms relaxed, the pressure changes by +0.75 and −0.57 GPa, which is a bulk modulus of 32.9 GPa. Each 1% of volume changes a by 0.07% and c by 0.86%.", "The r²SCAN+rVV10 gap changes by −122 meV when squeezed and by +110 meV when stretched. Those make no single slope. The squeezed side alone gives a dE/d ln V of 6.08 eV and the stretched side 5.49, and neither counts as a result.", "The least direct gap changes by −96 meV when squeezed and by +84 meV when stretched. Those make no single slope. The squeezed side alone gives a dE/d ln V of 4.81 eV and the stretched side 4.22, and neither counts as a result.", "The remaining notes are on the crystal's structure and ground state.", "The crystal's relaxation began in space group C2/m with 4 atoms in the primitive cell, and ended within 0.03 Å of the higher symmetry of space group R-3m."]}, "run_times": {"this_property": ["r²SCAN+rVV10 relaxation in a fixed cell, 5 runs (4 atoms, 722 k-points): from 7 s (1 step) to 12 s (4 steps) on 4 vCPUs (Intel Xeon), summing to 45 s.", "r²SCAN+rVV10 single point with band energies, 3 runs (4 atoms, 200 k-points, bands at 61 k-points): 5 to 6 s each on 4 vCPUs (Intel Xeon), summing to 17 s.", "Together these used 4.1 vCPU-minutes."]}}